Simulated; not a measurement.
{"step": "Al(C2H5)2F* → Al(C2H5)F* + C2H5*", "face": "NiAl(110)", "about": "Part of a network of reactions for the thermal atomic layer deposition of NiAl on itself. The slab was cut from the crystal at rev-vdW-DF2's lattice (a = 2.881 Å), and is 6.2 Å thick, with its lowest 50% of atoms held and Al and Ni outermost. In rev-vdW-DF2 it had the lowest surface energy of 8 endings of 5 low-index faces that aren't polar, each in its smallest cell, at chemical potentials midway between those of the film's equilibria with its two neighbouring solids. In rev-vdW-DF2's tests of this slab with Cl, CO and an adatom, a finer k-mesh than the energies' moved an energy of adsorption by up to 0.02 eV (1.2%), a wider cell (where the site was the same) by 0.01 eV (1.1%), and more held layers by 0.04 eV (2.9%), where the percentages are of those energies' mean size.", "method": "Plane-wave PAW DFT in our DFT code. rev-vdW-DF2 made the structures and vibrations, from starts that learned potentials proposed, and r²SCAN+rVV10, optB88-vdW and RPBE are single points on those structures. optB88-vdW is close kin to rev-vdW-DF2, so their agreement shows little, and RPBE has no dispersion, so it binds large fragments too weakly. A star marks what is adsorbed. Each fragment is alone in its cell on a clean face, where a film that grows is crowded and rough. Energies are electronic, with no zero-point energy unless they say so. The slab is Al32Ni32, with its lowest 32 atoms held, in a cell of 0.94 nm² by 25 Å, with a dipole correction. Its k-mesh is 2×2 shifted for structures and 3×3 for energies, which are extrapolated from a Gaussian smearing of 0.2 eV. Each energy had a search for lower electronic states. rev-vdW-DF2's also tested for a magnet, and the other methods have spin only where it found one. Wavenumbers are with the slab held still, so by the reduced mass the stretch of a bond to one of its atoms is too low, by up to about half where that atom is much the lighter. Reactants and products are each at their lowest found, and apart, from runs that aren't among those timed here. Free molecules and solids were relaxed in rev-vdW-DF2 too, in cells and meshes of their own, and each method has one cutoff for them and the slab. Atoms count as bonded within 1.22 times the sum of their covalent radii plus 0.1 Å, and hollows of different stacking aren't told apart.", "search": "The learned potential PET-MAD began 18 scans and 40 guesses with the bonds half made, and refined the lowest, which it also tried at 24 other places. Another learned potential climbed from 32 copies of the lowest tops. DFT tried 4 of the lowest paths, and a lower one may exist. Moves between sites and conformers are taken to be faster than the step. One calculator jumped between all these structures, which is the likely cause of any warning on its trajectory's energy.", "known_errors": ["Against 15 barriers of small molecules on Ru, Rh, Ir and NiAl, derived from measurements (three are those of functionals that match molecular beams, one of them RPBE), the mean absolute error was 0.41 eV (46% of the mean size) in rev-vdW-DF2, 0.50 (55%) in r²SCAN+rVV10, 0.35 (39%) in optB88-vdW and 0.16 (18%) in RPBE. On average rev-vdW-DF2 put the 7 from the gas 0.56 eV (77%) too low, the 5 splittings on the surface 0.29 eV (31%) too low and the 3 recombinations 0.28 eV (22%) too high. In rev-vdW-DF2, 29 differences between them of over 0.2 eV (0.87 on average) were 58% off, and 86% had the right sign. So rev-vdW-DF2 missed our pass mark (0.2 eV and 25%, with differences under 50% off and 85% right in sign). RPBE met it. Trends between faces are barely tested. No measured case had a halogen, a precursor or a large ligand, or was on Mo or a silicide.", "In all 26 whole reactions that were checked against tabulated enthalpies (of metal halides, carbonyls and RuO₄), all four methods put the way from the gaseous precursor to the film too far uphill, by a mean 1.6 to 1.9 eV a molecule (47% to 57% of the mean size). Their spread doesn't show this error, and how it's shared among the steps is unknown.", "A random 162 steps were searched again on PET-MAD alone, about three times as hard and from another seed. In rev-vdW-DF2 its top was over 0.1 eV lower (about 14% of a typical barrier) in 24, and that much higher in 11. Only 10 of the lower ones were converged saddles that lead to the products, and those were at most 0.5 eV lower.", "As a test of the program alone, VASP made r²SCAN+rVV10 single points on the same structures for 1099 steps of smaller fragments without spin. Its barriers differed from our DFT code's by a mean 0.004 eV (0.6% of their mean size), and by at most 0.03."], "outcome": "The top is a saddle that was converged on DFT's forces, with a negative curvature along its mode. DFT relaxations from its two sides gave the structures before and after it. Those could stop at 0.05 eV/Å, so either may be a shelf and no true minimum.", "top_above_the_reactants_eV": {"rev-vdW-DF2": 0.25, "r²SCAN+rVV10": 0.21, "optB88-vdW": 0.28, "RPBE": 0.35, "range": "0.14 eV, 51% of their mean size (0.07 eV without RPBE)"}, "top_above_the_free_molecule_eV": {"rev-vdW-DF2": -1.23, "r²SCAN+rVV10": -1.46, "optB88-vdW": -1.3, "RPBE": -0.07, "range": "1.39 eV, 137% of their mean size (0.23 eV without RPBE)", "signs": "agree"}, "reaction_energy_eV": {"rev-vdW-DF2": 0.09, "r²SCAN+rVV10": 0.06, "optB88-vdW": 0.13, "RPBE": 0.05, "range": "0.08 eV, of values near zero (0.07 eV without RPBE)", "signs": "agree"}, "rates": {"about": "By transition-state theory, at kT/h over the highest in free energy of the top and the two sides, with no tunnelling, diffusion or count of equivalent paths. Where two fragments meet, a constant is per site, and is to be multiplied by both coverages. The adsorbate's atoms vibrate harmonically on a rigid slab, with imaginary modes and those under 50 cm⁻¹ raised to that, which understates the entropy of what is loosely bound.", "°C": [200, 300, 400], "forward": {"rev-vdW-DF2_zero_point_change_to_the_top_eV": 0.0, "rev-vdW-DF2_prefactor_over_the_top_at_300_°C_per_s": "1.1e+12", "log10_rate_constant_per_s": {"rev-vdW-DF2": [9.3, 9.8, 10.1], "r²SCAN+rVV10": [9.7, 10.1, 10.4], "optB88-vdW": [9.0, 9.5, 9.9], "RPBE": [8.3, 9.0, 9.4], "range": [1.4, 1.1, 1.0], "range_without_RPBE": [0.7, 0.6, 0.5]}}, "backward": {"rev-vdW-DF2_zero_point_change_to_the_top_eV": 0.0, "rev-vdW-DF2_prefactor_over_the_top_at_300_°C_per_s": "6.5e+11", "log10_rate_constant_per_s": {"rev-vdW-DF2": [10.1, 10.4, 10.6], "r²SCAN+rVV10": [10.2, 10.5, 10.7], "optB88-vdW": [10.2, 10.5, 10.7], "RPBE": [8.6, 9.2, 9.6], "range": [1.6, 1.3, 1.1], "range_without_RPBE": [0.1, 0.1, 0.1]}}, "from_the_gas": {"about": "Of an ideal gas that is trapped at every collision, and then either leaves or takes this step, on 15 sites a nm².", "collisions_per_site_and_s_at_10_Pa": [7900.0, 7200.0, 6600.0], "log10_chance_per_collision": {"rev-vdW-DF2": [0.0, 0.0, 0.0], "r²SCAN+rVV10": [0.0, 0.0, 0.0], "optB88-vdW": [0.0, 0.0, 0.0], "RPBE": [-5.8, -5.8, -5.7], "range": [5.8, 5.8, 5.7], "range_without_RPBE": [0.0, 0.0, 0.0]}}}, "in_rev-vdW-DF2": {"apart": {"Al(C2H5)2F*": "Al to 2 Al and 1 Ni; F to 1 Al", "Al(C2H5)F*": "Al to 2 Al and 2 Ni; F to 1 Al", "C2H5*": "C to 1 Al"}, "along_the_path": {"before": {"eV_against_the_top_on_the_structures_mesh": -0.25, "parting_Al1–C2_Å": 2.0, "bonded": "Al to 2 Al and 1 Ni; F to 1 Al"}, "top": {"eV_against_the_top_on_the_structures_mesh": 0.0, "parting_Al1–C2_Å": 2.81, "bonded": "Al to 2 Al and 1 Ni; C to 1 Al; F to 1 Al"}, "after": {"eV_against_the_top_on_the_structures_mesh": -0.19, "parting_Al1–C2_Å": 3.99, "bonded": "Al to 2 Al and 2 Ni; C to 1 Al; F to 1 Al"}}, "at_the_top": {"bonds_to_the_slab_Å": {"Al1–Ni(s)": [2.28], "Al1–Al(s)": [2.83, 3.04], "C2–Al(s)": [2.09], "F16–Al(s)": [1.94]}, "own_bonds_Å": {"C2–C5": 1.53, "Al1–C9": 1.96, "C9–C12": 1.53, "Al1–F16": 1.81}, "bader_charge_e": -0.29, "bader_charges_e": {"Al1": 2.06, "C2": -0.64, "C5": 0.02, "C9": -0.67, "C12": 0.03, "F16": -0.96}, "work_function_eV": {"clean": 4.89, "with_it": 4.43}, "d_band_centre_of_the_bonded_atoms_when_clean_eV": -1.53, "largest_move_of_a_slab_atom_Å": 0.34, "wavenumbers_cm-1": "95i 41 67 72 90 106 114 135 185 194 220 224 228 269 305 387 502 529 586 622 859 897 926 932 977 987 1137 1166 1176 1209 1361 1366 1388 1403 1424 1435 1439 1453 2890 2906 2912 2917 2918 2953 2962 2963 2976 2979", "structure_Å": "Al1 0.00 0.00 2.00; C2 2.72 0.57 2.42; H3 2.13 -0.18 2.98; H4 3.74 0.16 2.50; C5 2.63 1.94 3.10; H6 2.77 1.86 4.19; H7 1.67 2.45 2.91; H8 3.41 2.62 2.72; C9 -0.67 0.57 3.76; H10 -1.34 -0.24 4.09; H11 0.17 0.58 4.47; C12 -1.42 1.91 3.76; H13 -2.27 1.91 3.07; H14 -1.81 2.16 4.76; H15 -0.76 2.75 3.46; F16 0.60 -1.71 2.02; Al(s) 2.48 0.54 0.34; Al(s) 0.86 -1.91 0.10; Ni(s) -0.04 0.54 -0.21"}}, "notes": ["No barrier was sought between the gas and its adsorbed state."], "run_times": ["a search for a fragment's poses with the learned potential PET-MAD (80 atoms): 602 s on 16 vCPUs (AMD EPYC).", "a search for a step's saddles with the learned potential PET-MAD (80 atoms): 918 s on 16 vCPUs (AMD EPYC).", "rev-vdW-DF2 search for a saddle and its ends in our DFT code, with the learned potential PET-MAD choosing the steps, 2 runs (80 atoms): 399 to 919 s each on 16 vCPUs (AMD EPYC).", "rev-vdW-DF2 relaxation of a slab in our DFT code (64 atoms): 23 s on 16 vCPUs (AMD EPYC).", "rev-vdW-DF2 single point on a slab in our DFT code, with a search for lower electronic states, 3 runs (64 to 80 atoms): 12 to 275 s each on 16 vCPUs (AMD EPYC).", "r²SCAN+rVV10 single point on a slab in our DFT code, with a search for lower electronic states, 2 runs (64 to 80 atoms): 68 to 100 s each on 16 vCPUs (AMD EPYC).", "optB88-vdW single point on a slab in our DFT code, with a search for lower electronic states, 2 runs (64 to 80 atoms): 25 to 51 s each on 16 vCPUs (AMD EPYC).", "RPBE single point on a slab in our DFT code, with a search for lower electronic states, 2 runs (64 to 80 atoms): 17 to 39 s each on 16 vCPUs (AMD EPYC).", "searches for saddles and their ends with a learned potential, and not DFT (80 atoms): 25 s on one shared H100.", "rev-vdW-DF2 force constants of an adsorbate by finite differences in our DFT code, 3 runs (80 atoms): 366 to 492 s each on 16 vCPUs (AMD EPYC, Intel Xeon)."]}